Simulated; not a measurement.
{"material": "K(110) on NaTaO₃(010) (orthorhombic perovskite structure)", "family": "metal films on oxides and halides", "design": {"metal": "K(110)", "substrate": "NaTaO3(010)"}, "interface": "K(110) on NaTaO₃(010) (orthorhombic perovskite structure)", "metal_structure": "bcc", "model": "A clean film on a clean face, at 0 K. It is strained to a common cell with at least six of its atoms to a layer, and never to a smaller one or a multiple of that, even where the two lattices match, so it usually meets the face at many different sites. The work of adhesion is the work to part them, or twice the metal's surface energy if that is less. The contact angle follows from it by the Young–Dupré equation.", "method": "r²SCAN+rVV10 with PAW at 450 eV, in the DFT code. The learned potential PET-MAD searched for the face's reconstruction and the film's placing, and DFT relaxed the lowest that it found, with the ceramic's lower half held and the film's outer layers rigid. There is no dipole correction. The ceramic's surface energy is that of the lowest reconstruction that PET-MAD found in short searches of the face's smallest cell and of larger ones, by r²SCAN+rVV10, with its own PAW datasets and a smooth cutoff centred on 540 eV. It was relaxed on the slab's top, and the underside's share was taken off, so that the value is for a slab with it on both faces. A longer search might lower it. Each material's crystal, the ceramic's surface energy, the metal's and an insulator's band edges were calculated once beforehand, and aren't among this design's timed runs. The crystals and edges are from the DFT code, and a surface energy whose method isn't given above is from the DFT code.", "check_against_measurements": {"summary": "The work of adhesion was compared with published wetting, mostly read at second hand (Harding 1970, Ogino 1973, Li 1992, Gladkikh 2015, and others). Nearly all is of liquid drops, whose works were divided by 0.78, the median ratio of the liquids' measured tensions to the calculated surface energies. On 46 pairs, changes were 0.73 J/m² off, against 0.84 for predicting none, but changes of substrate alone were no better than predicting none, and Fe, Co and Ni on silica came out about 1 J/m² too low. So the least change is supported only for a change of metal. A single contact angle, fitted to all pairs, does better, at 0.60. Pairs that reacted in the laboratory were left out, though some are allowed here, such as Ti on MgO. The angle was not scored, and the height and the barrier are unchecked. Three pairs that were found later, on Y₂O₃ and BaTiO₃, were missed by 0.4 to 0.6 J/m², and leave those figures nearly as they are. Only 16 of the listed crystals were compared, so the rest are unchecked, as are films of Sb, Bi and compounds.", "properties": {"work of adhesion": {"bar": "missed, with an error in a change of 0.73 J/m² where at most 0.45 was allowed, and 73% of signs right where 80% were needed", "least_change_taken_as_resolved": "0.8 J/m²"}}, "failed": {"a work of adhesion's change between two substrates": "an error in a change of 0.68 J/m², against a bar of 0.45 and 0.60 for predicting no change"}}, "warnings": ["This face is polar, so half of its outermost plane was moved to the slab's other side. A real one may be compensated otherwise.", "There is no Hubbard U, and no spin unless the metal is a magnet, so electrons that pass to the oxide's cations are poorly described."], "caution": "Some of these results are doubtful; see the notes after them.", "work_of_adhesion_J_per_m2": null, "work_to_part_J_per_m2": null, "work_to_part_before_sides_relax_J_per_m2": null, "work_to_part_by_PET_MAD_J_per_m2": null, "given_back_as_sides_relax_J_per_m2": null, "contact_angle_degrees": null, "metal_surface_energy_J_per_m2": 0.13, "ceramic_surface_energy_mean_of_both_faces_J_per_m2": 1.21, "first_layer_above_highest_ceramic_atom_angstrom": 1.82, "first_layer_to_nearest_ceramic_atom": {"K–Ta": {"least_angstrom": 3.47, "mean_angstrom": 3.76, "film_atoms": 6, "film_atoms_near_the_least": 3, "near_means_within_angstrom": 0.35}, "K–O": {"least_angstrom": 2.52, "mean_angstrom": 2.62, "film_atoms": 6, "film_atoms_near_the_least": 6, "near_means_within_angstrom": 0.35}, "K–Na": {"least_angstrom": 3.39, "mean_angstrom": 3.59, "film_atoms": 6, "film_atoms_near_the_least": 4, "near_means_within_angstrom": 0.35}}, "in_the_top_angstrom_of_a_cell_of_the_bare_face": "1 Na and 2 O, for the reconstruction under the film", "area_angstrom2": 119.6, "film_principal_strains": [0.0251, -0.0212], "angle_as_laid_between_film_shortest_in_plane_bond_and_face_shortest_repeat_degrees": 53.5, "k_mesh": [5, 1, 1], "electron_barrier_with_HSE06_edges_eV": null, "ceramic_HSE06_gap_on_its_mesh_eV": 4.28, "barrier_range_over_the_middle_atoms_eV": null, "barrier_definition": "The bulk's HSE06 conduction edge, lined up on the electrostatic potential at the slab's middle atoms, less the slab's r²SCAN+rVV10 Fermi level. The range is the span of those atoms' line-ups. That span is between single sites of a thin, relaxed slab, and isn't the mean's error. In 173 test designs the innermost atoms alone moved the mean by at most about 0.25 eV.", "bulk_HSE06_and_r2SCAN_edges_seconds_on_16_CPUs": 293, "crystals": ["NaTaO₃ is indexed in Pnma, with a = 5.504 Å, b = 7.742 Å, c = 5.435 Å, as DFT relaxed it. It started from the Crystallography Open Database's entry 2310716, which PET-MAD relaxed first."], "structure_relaxed_by_PET_MAD": {"cell_angstrom": [[5.435, 0.0, 0.0], [0.0, 22.015, 0.0], [0.0, 0.0, 39.988]], "elements": ["Ta", "Ta", "Ta", "Ta", "O", "O", "O", "O", "O", "O", "O", "O", "Na", "Na", "Na", "Na", "Na", "Na", "Na", "Na", "O", "O", "O", "O", "O", "O", "O", "O", "O", "O", "O", "O", "O", "O", "O", "O", "Ta", "Ta", "Ta", "Ta", "Ta", "Ta", "Ta", "Ta", "O", "O", "O", "O", "O", "O", "O", "O", "Na", "Na", "Na", "Na", "Na", "Na", "Na", "Na", "O", "O", "O", "O", "O", "O", "O", "O", "O", "O", "O", "O", "O", "O", "O", "O", "Ta", "Ta", "Ta", "Ta", "Ta", "Ta", "Ta", "Ta", "O", "O", "O", "O", "O", "O", "O", "O", "Na", "Na", "Na", "Na", "Na", "Na", "Na", "Na", "O", "O", "O", "O", "O", "O", "O", "O", "O", "O", "O", "O", "O", "O", "O", "O", "Ta", "Ta", "Ta", "Ta", "Ta", "Ta", "Ta", "Ta", "O", "O", "O", "O", "O", "O", "O", "O", "Na", "Na", "Na", "Na", "Na", "Na", "Na", "Na", "O", "O", "O", "O", "O", "O", "O", "O", "O", "O", "O", "O", "O", "O", "O", "O", "Ta", "Ta", "Ta", "Ta", "K", "K", "K", "K", "K", "K", "K", "K", "K", "K", "K", "K", "K", "K", "K", "K", "K", "K", "K", "K", "K", "K", "K", "K"], "positions_angstrom": [[1.242, 20.54, 6.962], [1.242, 4.029, 6.962], [1.242, 9.533, 6.962], [1.242, 15.036, 6.962], [2.192, 21.663, 5.887], [2.192, 5.152, 5.887], [2.192, 10.656, 5.887], [2.192, 16.16, 5.887], [0.294, 2.871, 5.948], [0.294, 8.375, 5.948], [0.294, 13.879, 5.948], [0.294, 19.383, 5.948], [3.816, 6.709, 6.636], [3.816, 12.213, 6.636], [3.816, 17.716, 6.636], [3.816, 1.205, 6.636], [3.951, 3.98, 5.5], [3.951, 9.484, 5.5], [3.951, 14.988, 5.5], [3.951, 20.492, 5.5], [5.234, 21.787, 7.498], [5.234, 5.275, 7.498], [5.234, 10.779, 7.498], [5.234, 16.283, 7.498], [2.85, 2.97, 7.484], [2.85, 8.474, 7.484], [2.85, 13.977, 7.484], [2.85, 19.481, 7.484], [1.143, 3.884, 9.1], [1.143, 9.388, 9.1], [1.143, 14.891, 9.1], [1.143, 20.395, 9.1], [1.625, 1.133, 9.268], [1.625, 6.637, 9.268], [1.625, 12.141, 9.268], [1.625, 17.645, 9.268], [0.058, 0.085, 9.435], [0.058, 5.589, 9.435], [0.058, 11.093, 9.435], [0.058, 16.596, 9.435], [2.795, 2.81, 9.454], [2.795, 8.314, 9.454], [2.795, 13.818, 9.454], [2.795, 19.322, 9.454], [4.304, 1.579, 9.598], [4.304, 7.083, 9.598], [4.304, 12.587, 9.598], [4.304, 18.091, 9.598], [3.91, 4.309, 9.819], [3.91, 9.813, 9.819], [3.91, 15.317, 9.819], [3.91, 20.821, 9.819], [2.743, 0.162, 11.366], [2.743, 5.666, 11.366], [2.743, 11.17, 11.366], [2.743, 16.674, 11.366], [5.417, 2.945, 11.358], [5.417, 8.448, 11.358], [5.417, 13.952, 11.358], [5.417, 19.456, 11.358], [0.402, 5.394, 11.372], [0.402, 10.897, 11.372], [0.402, 16.401, 11.372], [0.402, 21.905, 11.372], [2.32, 2.685, 11.369], [2.32, 8.188, 11.369], [2.32, 13.692, 11.369], [2.32, 19.196, 11.369], [3.858, 4.342, 13.015], [3.858, 9.846, 13.015], [3.858, 15.35, 13.015], [3.858, 20.854, 13.015], [4.294, 1.59, 13.015], [4.294, 7.094, 13.015], [4.294, 12.598, 13.015], [4.294, 18.102, 13.015], [2.717, 2.752, 13.304], [2.717, 8.256, 13.304], [2.717, 13.76, 13.304], [2.717, 19.263, 13.304], [0.0, 0.0, 13.304], [0.0, 5.504, 13.304], [0.0, 11.008, 13.304], [0.0, 16.511, 13.304], [1.558, 1.19, 13.656], [1.558, 6.695, 13.67], [1.557, 12.196, 13.656], [1.556, 17.699, 13.668], [1.163, 3.946, 13.656], [1.163, 9.445, 13.648], [1.164, 14.95, 13.655], [1.162, 20.451, 13.642], [2.687, 5.311, 15.219], [2.686, 10.843, 15.243], [2.682, 16.321, 15.223], [2.688, 21.848, 15.242], [0.037, 2.584, 15.226], [0.046, 8.107, 15.226], [0.033, 13.594, 15.22], [0.039, 19.115, 15.22], [5.046, 0.094, 15.304], [5.002, 5.598, 15.287], [5.043, 11.1, 15.309], [4.997, 16.597, 15.284], [3.12, 2.828, 15.306], [3.132, 8.37, 15.307], [3.118, 13.827, 15.309], [3.126, 19.376, 15.298], [1.207, 3.946, 16.86], [1.132, 9.429, 16.899], [1.19, 14.945, 16.849], [1.128, 20.436, 16.882], [1.585, 1.168, 17.215], [1.568, 6.703, 17.056], [1.573, 12.176, 17.204], [1.555, 17.703, 17.06], [0.044, 21.973, 17.185], [0.074, 5.438, 17.127], [0.044, 10.967, 17.185], [0.063, 16.438, 17.125], [2.792, 2.681, 17.205], [2.777, 8.194, 17.184], [2.781, 13.689, 17.207], [2.769, 19.199, 17.178], [4.338, 1.618, 17.449], [4.335, 7.144, 17.492], [4.32, 12.618, 17.475], [4.322, 18.141, 17.473], [3.913, 4.355, 17.583], [3.776, 9.924, 17.587], [3.89, 15.362, 17.576], [3.778, 20.926, 17.577], [1.123, 20.609, 21.057], [1.472, 4.446, 20.759], [1.17, 9.636, 21.042], [1.358, 15.487, 20.84], [1.298, 1.412, 19.862], [0.371, 7.544, 19.25], [1.228, 12.473, 19.886], [0.387, 18.545, 19.197], [0.194, 5.325, 19.156], [0.058, 10.715, 19.216], [0.151, 16.33, 19.16], [0.035, 21.734, 19.212], [2.622, 3.038, 19.213], [2.424, 8.54, 19.208], [2.553, 14.079, 19.205], [2.4, 19.556, 19.17], [3.516, 5.031, 21.083], [2.864, 11.053, 20.724], [3.411, 16.099, 21.067], [2.836, 21.988, 20.766], [5.271, 2.904, 20.63], [4.615, 8.775, 20.939], [5.141, 13.939, 20.67], [4.637, 19.68, 20.822], [4.212, 4.06, 19.698], [3.792, 9.872, 19.688], [4.13, 15.112, 19.7], [3.785, 20.852, 19.685], [4.703, 25.447, 23.194], [8.541, 22.022, 23.449], [4.072, 32.714, 23.204], [8.968, 29.086, 22.541], [4.042, 40.066, 22.637], [9.331, 36.366, 23.102], [7.921, 25.459, 27.055], [5.293, 21.864, 27.146], [7.823, 32.845, 27.106], [5.605, 29.144, 26.468], [7.556, 40.186, 26.533], [5.39, 36.436, 27.072], [5.227, 25.323, 30.74], [7.945, 21.654, 30.74], [5.227, 32.662, 30.74], [7.945, 28.993, 30.74], [5.227, 40.0, 30.74], [7.945, 36.331, 30.74], [7.945, 25.323, 34.488], [5.227, 21.654, 34.488], [7.945, 32.662, 34.488], [5.227, 28.993, 34.488], [7.945, 40.0, 34.488], [5.227, 36.331, 34.488]]}, "structure_relaxed_by_DFT": {"cell_angstrom": [[5.435, 0.0, 0.0], [0.0, 22.015, 0.0], [0.0, 0.0, 39.988]], "elements": ["Ta", "Ta", "Ta", "Ta", "O", "O", "O", "O", "O", "O", "O", "O", "Na", "Na", "Na", "Na", "Na", "Na", "Na", "Na", "O", "O", "O", "O", "O", "O", "O", "O", "O", "O", "O", "O", "O", "O", "O", "O", "Ta", "Ta", "Ta", "Ta", "Ta", "Ta", "Ta", "Ta", "O", "O", "O", "O", "O", "O", "O", "O", "Na", "Na", "Na", "Na", "Na", "Na", "Na", "Na", "O", "O", "O", "O", "O", "O", "O", "O", "O", "O", "O", "O", "O", "O", "O", "O", "Ta", "Ta", "Ta", "Ta", "Ta", "Ta", "Ta", "Ta", "O", "O", "O", "O", "O", "O", "O", "O", "Na", "Na", "Na", "Na", "Na", "Na", "Na", "Na", "O", "O", "O", "O", "O", "O", "O", "O", "O", "O", "O", "O", "O", "O", "O", "O", "Ta", "Ta", "Ta", "Ta", "Ta", "Ta", "Ta", "Ta", "O", "O", "O", "O", "O", "O", "O", "O", "Na", "Na", "Na", "Na", "Na", "Na", "Na", "Na", "O", "O", "O", "O", "O", "O", "O", "O", "O", "O", "O", "O", "O", "O", "O", "O", "Ta", "Ta", "Ta", "Ta", "K", "K", "K", "K", "K", "K", "K", "K", "K", "K", "K", "K", "K", "K", "K", "K", "K", "K", "K", "K", "K", "K", "K", "K"], "positions_angstrom": [[1.242, 20.54, 6.962], [1.242, 4.029, 6.962], [1.242, 9.533, 6.962], [1.242, 15.036, 6.962], [2.192, 21.663, 5.887], [2.192, 5.152, 5.887], [2.192, 10.656, 5.887], [2.192, 16.16, 5.887], [0.294, 2.871, 5.948], [0.294, 8.375, 5.948], [0.294, 13.879, 5.948], [0.294, 19.383, 5.948], [3.816, 6.709, 6.636], [3.816, 12.213, 6.636], [3.816, 17.716, 6.636], [3.816, 1.205, 6.636], [3.951, 3.98, 5.5], [3.951, 9.484, 5.5], [3.951, 14.988, 5.5], [3.951, 20.492, 5.5], [5.234, 21.787, 7.498], [5.234, 5.275, 7.498], [5.234, 10.779, 7.498], [5.234, 16.283, 7.498], [2.85, 2.97, 7.484], [2.85, 8.474, 7.484], [2.85, 13.977, 7.484], [2.85, 19.481, 7.484], [1.143, 3.884, 9.1], [1.143, 9.388, 9.1], [1.143, 14.891, 9.1], [1.143, 20.395, 9.1], [1.625, 1.133, 9.268], [1.625, 6.637, 9.268], [1.625, 12.141, 9.268], [1.625, 17.645, 9.268], [0.058, 0.085, 9.435], [0.058, 5.589, 9.435], [0.058, 11.093, 9.435], [0.058, 16.596, 9.435], [2.795, 2.81, 9.454], [2.795, 8.314, 9.454], [2.795, 13.818, 9.454], [2.795, 19.322, 9.454], [4.304, 1.579, 9.598], [4.304, 7.083, 9.598], [4.304, 12.587, 9.598], [4.304, 18.091, 9.598], [3.91, 4.309, 9.819], [3.91, 9.813, 9.819], [3.91, 15.317, 9.819], [3.91, 20.821, 9.819], [2.743, 0.162, 11.366], [2.743, 5.666, 11.366], [2.743, 11.17, 11.366], [2.743, 16.674, 11.366], [5.417, 2.945, 11.358], [5.417, 8.448, 11.358], [5.417, 13.952, 11.358], [5.417, 19.456, 11.358], [0.402, 5.394, 11.372], [0.402, 10.897, 11.372], [0.402, 16.401, 11.372], [0.402, 21.905, 11.372], [2.32, 2.685, 11.369], [2.32, 8.188, 11.369], [2.32, 13.692, 11.369], [2.32, 19.196, 11.369], [3.858, 4.342, 13.015], [3.858, 9.846, 13.015], [3.858, 15.35, 13.015], [3.858, 20.854, 13.015], [4.294, 1.59, 13.015], [4.294, 7.094, 13.015], [4.294, 12.598, 13.015], [4.294, 18.102, 13.015], [2.717, 2.752, 13.304], [2.717, 8.256, 13.304], [2.717, 13.76, 13.304], [2.717, 19.263, 13.304], [0.0, 0.0, 13.304], [0.0, 5.504, 13.304], [0.0, 11.008, 13.304], [0.0, 16.511, 13.304], [1.568, 1.176, 13.634], [1.567, 6.68, 13.644], [1.566, 12.183, 13.635], [1.566, 17.687, 13.645], [1.15, 3.93, 13.619], [1.154, 9.43, 13.61], [1.15, 14.937, 13.618], [1.152, 20.436, 13.604], [2.685, 5.302, 15.216], [2.69, 10.826, 15.246], [2.682, 16.308, 15.219], [2.689, 21.835, 15.249], [0.024, 2.575, 15.22], [0.036, 8.108, 15.216], [0.024, 13.583, 15.213], [0.032, 19.116, 15.214], [5.049, 0.07, 15.273], [5.006, 5.596, 15.259], [5.047, 11.078, 15.274], [5.002, 16.597, 15.256], [3.119, 2.838, 15.268], [3.13, 8.36, 15.278], [3.12, 13.844, 15.269], [3.127, 19.373, 15.27], [1.2, 3.932, 16.804], [1.147, 9.418, 16.853], [1.189, 14.934, 16.799], [1.142, 20.427, 16.843], [1.591, 1.152, 17.157], [1.585, 6.676, 17.037], [1.59, 12.158, 17.139], [1.574, 17.68, 17.039], [0.049, 21.976, 17.175], [0.068, 5.442, 17.117], [0.052, 10.97, 17.168], [0.062, 16.439, 17.114], [2.768, 2.685, 17.181], [2.762, 8.186, 17.169], [2.766, 13.691, 17.181], [2.76, 19.192, 17.163], [4.331, 1.604, 17.381], [4.343, 7.127, 17.468], [4.328, 12.61, 17.398], [4.335, 18.13, 17.444], [3.914, 4.337, 17.542], [3.802, 9.898, 17.543], [3.894, 15.351, 17.537], [3.8, 20.902, 17.544], [1.109, 20.627, 21.147], [1.438, 4.423, 20.817], [1.155, 9.656, 21.106], [1.332, 15.505, 20.905], [1.282, 1.416, 19.932], [0.38, 7.505, 19.296], [1.221, 12.482, 19.944], [0.411, 18.514, 19.223], [0.206, 5.287, 19.132], [0.049, 10.75, 19.187], [0.169, 16.302, 19.135], [0.03, 21.761, 19.187], [2.606, 3.008, 19.176], [2.418, 8.538, 19.162], [2.562, 14.038, 19.166], [2.406, 19.541, 19.136], [3.483, 5.055, 21.017], [2.853, 11.039, 20.695], [3.398, 16.11, 21.014], [2.841, 21.964, 20.751], [5.213, 2.905, 20.628], [4.608, 8.779, 20.876], [5.118, 13.95, 20.653], [4.64, 19.675, 20.769], [4.186, 4.059, 19.666], [3.781, 9.878, 19.648], [4.12, 15.113, 19.67], [3.782, 20.848, 19.655], [4.582, 25.526, 23.137], [8.723, 22.014, 23.346], [3.98, 32.701, 23.116], [9.006, 29.081, 22.535], [3.968, 40.082, 22.608], [9.454, 36.389, 23.055], [7.871, 25.485, 26.914], [5.384, 21.774, 26.975], [7.795, 32.835, 26.945], [5.494, 29.186, 26.499], [7.721, 40.124, 26.541], [5.368, 36.477, 26.981], [5.231, 25.339, 30.672], [7.948, 21.67, 30.672], [5.231, 32.678, 30.672], [7.948, 29.008, 30.672], [5.231, 40.016, 30.672], [7.948, 36.347, 30.672], [7.948, 25.339, 34.421], [5.231, 21.67, 34.421], [7.948, 32.678, 34.421], [5.231, 29.008, 34.421], [7.948, 40.016, 34.421], [5.231, 36.347, 34.421]]}, "notes_on_the_results": {"warnings": ["The first layer's atoms have moved sideways against one another by 1.1 Å in rms, so that layer has turned or rearranged under the rest of the film, and the results are for that structure.", "The film wasn't laid on the reconstruction whose surface energy is given, but on a costlier one. On the lower one its height, its structure and any barrier could differ a good deal."], "why_null": "Values of work_of_adhesion_J_per_m2, work_to_part_J_per_m2, work_to_part_before_sides_relax_J_per_m2, work_to_part_by_PET_MAD_J_per_m2, given_back_as_sides_relax_J_per_m2, contact_angle_degrees, electron_barrier_with_HSE06_edges_eV and barrier_range_over_the_middle_atoms_eV that aren't known to be sound are left out."}, "run_times": ["search of a film's placings with PET-MAD (184 atoms): 266 s on 16 vCPUs (AMD EPYC).", "r²SCAN+rVV10 relaxation of a slab, 5 runs (24 to 184 atoms): 16 to 558 s each on 16 vCPUs (AMD EPYC, Intel Xeon).", "r²SCAN+rVV10 levels of a slab (184 atoms): 115 s on 16 vCPUs (AMD EPYC)."]}